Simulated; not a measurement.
{"fragment": "Si2", "formula": "Si2", "face": "NiSi(111)", "about": "Part of a survey of atoms and small clusters of C, B, Si and P, some with N or O, which a precursor or co-reactant might leave in the thermal atomic layer deposition of NiSi on itself. The slab was cut from the crystal at rev-vdW-DF2's lattice (a = 5.156, b = 3.364, c = 5.600 Å), and is 8.2 Å thick, with its lowest 57% of atoms held and Ni and Si outermost. In rev-vdW-DF2 it had the lowest surface energy, by only 1 to 3%, of 39 endings of 9 low-index faces that aren't polar, each in its smallest cell, at chemical potentials midway between those of the film's equilibria with its two neighbouring solids. In rev-vdW-DF2's tests of this slab with Cl, CO and an adatom, a finer k-mesh than the energies' moved an energy of adsorption by up to 0.01 eV (0.8%), a wider cell (where the site was the same) by 0.009 eV (0.7%), and more held layers by 0.03 eV (2.3%), where the percentages are of those energies' mean size.", "method": "Plane-wave PAW DFT. rev-vdW-DF2 made the structures and vibrations, from starts that learned potentials proposed, and r²SCAN+rVV10, optB88-vdW and RPBE are single points on those structures. optB88-vdW is close kin to rev-vdW-DF2, so their agreement shows little, and RPBE has no dispersion, so it binds large fragments too weakly. A star marks what is adsorbed. Each fragment is alone in its cell on a clean face, where a film that grows is crowded and rough. Energies are electronic, with no zero-point energy unless they say so. The slab is Ni42Si48, with its lowest 51 atoms held, in a cell of 1.16 nm² by 22.5 Å, with a dipole correction. Its k-mesh is 2×2 shifted for structures and 3×3 shifted for energies, which are extrapolated from a Gaussian smearing of 0.2 eV. Each energy had a search for lower electronic states. rev-vdW-DF2's also tested for a magnet, and the other methods have spin only where it found one. Free molecules and solids were relaxed in rev-vdW-DF2 too, in cells and meshes of their own, and each method has one cutoff for them and the slab. Atoms count as bonded within 1.22 times the sum of their covalent radii plus 0.1 Å, and hollows of different stacking aren't told apart. Wavenumbers are with the slab held still, so by the reduced mass the stretch of a bond to one of its atoms is too low, by up to about half where that atom is much the lighter.", "search": "The learned potential PET-MAD relaxed 40 starts, which were made by docking it at random sites. It then tried 16 changes to the lowest. Another learned potential relaxed 48 more starts. DFT relaxed 5 of the proposed structures.", "known_errors": ["Against 9 binding energies of H, O and small molecules on Ru, Rh and Ir, derived from measurements, the mean absolute error was 0.33 eV (29% of the mean size) in rev-vdW-DF2, 0.49 (43%) in r²SCAN+rVV10, 0.33 (29%) in optB88-vdW and 0.29 (25%) in RPBE. In rev-vdW-DF2, all of them were too strong. RPBE's error is mostly that of NH₃ and two alkanes, which it binds too weakly or not at all. In rev-vdW-DF2, 7 differences between them of over 0.2 eV (0.61 on average) were 25% off, and 100% had the right sign. So rev-vdW-DF2 missed our pass mark (0.2 eV and 25%, with differences under 50% off and 85% right in sign). Trends between faces are barely tested. No measured case had a halogen, a precursor or a large ligand, or was on Mo or a compound.", "No measured case had B, Si, P, a bare cluster or a C–C scission, and the error in an energy of formation grows with each atom.", "A random 75 early fragments were searched again, about three times as hard and from another seed. In rev-vdW-DF2 that found a state over 0.1 eV lower (3% of a mean formation energy) in 6 of them, by at most 0.8 eV. The larger ones among them had had about 50 to 65 starts on PET-MAD, where later ones have 112."], "first_starts_that_became_something_else_on_PET-MAD": {"2 Si*": 4}, "formation_energy_eV": {"reaction": "2 SiH4(g) → Si2* + 4 H2(g)", "rev-vdW-DF2": -0.87, "r²SCAN+rVV10": -0.84, "optB88-vdW": -0.57, "RPBE": -0.44, "range": "0.43 eV, 63% of their mean size (0.30 eV without RPBE)", "signs": "agree"}, "formation_energy_per_atom_eV": {"rev-vdW-DF2": -0.44, "r²SCAN+rVV10": -0.42, "optB88-vdW": -0.28, "RPBE": -0.22}, "in_rev-vdW-DF2": {"bonded": "Si to 1 Ni and 3 Si; Si to 2 Ni and 3 Si", "bonds_to_the_slab_Å": {"Si1–Si(s)": [2.45, 2.51, 2.54], "Si1–Ni(s)": [2.5], "Si2–Si(s)": [2.38, 2.42, 2.45], "Si2–Ni(s)": [2.58, 2.62]}, "own_bonds_Å": {"Si1–Si2": 2.88}, "bader_charge_e": 0.17, "bader_charges_e": {"Si1": 0.12, "Si2": 0.06}, "work_function_eV": {"clean": 4.92, "with_it": 4.95}, "d_band_centre_of_the_bonded_atoms_when_clean_eV": -2.04, "largest_move_of_a_slab_atom_Å": 0.38, "wavenumbers_cm-1": "133 182 211 225 243 286", "poses_and_their_eV_above_it_on_the_structures_mesh": [["Si to 1 Ni and 3 Si; Si to 2 Ni and 3 Si", 0.0], ["Si to 1 Ni and 2 Si; Si to 2 Ni and 3 Si", 0.3], ["Si to 2 Ni and 2 Si; Si to 2 Ni and 3 Si", 0.43], ["Si to 2 Ni and 3 Si; Si to 1 Ni and 2 Si", 0.46], ["Si to 1 Ni and 3 Si; Si to 2 Ni and 1 Si", 0.6]], "structure_Å": "Si1 0.00 0.00 1.16; Si2 -0.29 -2.84 0.71; Si(s) -1.06 -1.16 -0.79; Ni(s) -1.73 0.99 -0.35; Si(s) 0.40 2.02 -0.33; Si(s) 2.01 -0.34 -0.20; Ni(s) 1.02 -2.12 -1.44; Si(s) -1.35 -4.85 -0.21; Ni(s) -2.70 -2.83 -0.21; Si(s) 1.88 -3.70 0.09"}, "doubts": ["Some of these results are doubtful; see the notes after them."], "notes_on_the_results": {"doubts": ["It has Si and Si 2.88 Å apart, well beyond a single bond, so they're neighbours with at most a weak bond, and parting them may be no more than a hop."]}, "run_times": ["a search for a fragment's poses with the learned potential PET-MAD (92 atoms): 112 s on 16 vCPUs (AMD EPYC).", "relaxations with a learned potential, and not DFT (92 atoms): 7 s on one shared H100.", "rev-vdW-DF2 relaxation of a slab, 6 runs (90 to 92 atoms): 40 to 205 s each on 16 vCPUs (AMD EPYC, Intel Xeon).", "rev-vdW-DF2 single point on a slab, with a search for lower electronic states, 3 runs (90 to 92 atoms): 17 to 251 s each on 16 vCPUs (AMD EPYC).", "r²SCAN+rVV10 single point on a slab, with a search for lower electronic states, 2 runs (90 to 92 atoms): 101 to 106 s each on 16 vCPUs (AMD EPYC).", "optB88-vdW single point on a slab, with a search for lower electronic states, 2 runs (90 to 92 atoms): 37 to 47 s each on 16 vCPUs (AMD EPYC).", "RPBE single point on a slab, with a search for lower electronic states, 2 runs (90 to 92 atoms): 27 to 50 s each on 16 vCPUs (AMD EPYC, Intel Xeon).", "rev-vdW-DF2 force constants of an adsorbate by finite differences in the DFT code (92 atoms): 206 s on 16 vCPUs (Intel Xeon)."]}